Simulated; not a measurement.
{"formula": "ZrNi3", "space_group": "P6_3/mmc", "property": "barrier to an atom's migration", "of": {"atom": "Ni", "mechanism": "interstitial", "path": "the easiest"}, "method": {"name": "r²SCAN in a supercell, on paths from nudged elastic bands in the learned potential PET-MAD", "program": "The DFT code, with UPET 0.3.1 and ASE 3.30 for the paths", "known_error": ""}, "notes": ["The barrier is the least energy, above the lowest form of one isolated interstitial, at which the hops that were found join into an endless path. The energy to make the interstitial, its binding to other defects, and zero-point motion are left out.", "The supercell has 48 atoms and repeats every 8.5 Å, with the crystal's lattice held. The interstitial is neutral, since the crystal is a metal.", "The potential's own figures, the hops' lengths and the size corrections come from structures that the learned potential PET-MAD relaxed and DFT didn't. The potential was trained on r²SCAN.", "Each energy has its own size correction, for the strain between the defect and its periodic copies, which the potential finds in a cell of 288 atoms.", "Fixed settings of the search for hops, unless a run says otherwise: BFGS relaxes the defect's forms to 0.015 eV/Å or for 150 steps, whichever comes first. Each hop is first relaxed halfway along, in up to 5 of the roomiest ways past the atoms in between. Only hops that may bear on a barrier, and a few more, get a band, by one of those ways. Another way gets one only if its middle lies below that band's top, so a lower way can be missed. A band starts with 5 to 9 images between its ends, and has springs of 1 eV/Å² and the improved tangent. FIRE moves it to 0.3 eV/Å or for 25 steps, and then, with its top image climbing and looser limits for the others, to 0.04 eV/Å or for 80 steps. A band that passes a resting place is split there. A top image that hasn't settled is then moved on its own, by BFGS. A hop is given up if its ends relax to other places, if over 0.12 eV/Å is left on its top image, or if an atom jumps over 2.2 Å between images. In a larger cell BFGS relaxes each form and saddle to 0.01 eV/Å or for 110 steps, with a saddle kept from moving along its unstable mode, or along its band if none is found. It counts as lost there if its fastest atom's distance to one of its 4 nearest neighbours changes by over 0.3 Å. Any band still running 120 minutes into the search is stopped, and so is any relaxation at 180 minutes.", "Fixed settings of the denser bands in PET-MAD: up to 12 hops that still have no saddle, and may decide the easiest path or the barrier that was asked for, get such bands from two starts, and keep the lower. Those have 7 to 35 images between their ends, whatever number the run has set, and springs of 5 eV/Å². FIRE moves them whole for up to 250 steps, and only then do their top images climb, by BFGS. They are given up 220 minutes into the search, and in this potential the search's other two limits on time are 180 minutes longer than usual.", "Fixed settings of DFT's correction of a hop: it takes up to 10 quasi-Newton steps, which start from the potential's force constants and move no atom over 0.2 Å. They end once the next is predicted to change the energy by under 0.02 eV, or 0.06 after the last that is allowed, and that change is added. A saddle whose first forces reach 0.15 eV/Å (rms) is also tested by a step off it, if any step is left."], "caution": "Some of these results are doubtful; see the notes after them.", "structure": {"cell": {"a": 5.269, "c": 4.267}, "sites": [["Zr", "2c", "1/3", "2/3", 0.25], ["Ni", "6h", 0.8448, 0.6896, 0.25]], "relaxed_in": "r²SCAN", "starting_structure": "a measured one from the Crystallography Open Database"}, "values": {"barrier_eV": 0.34, "path_crosses_the_crystal": "in the ab plane", "hops_calculated_in_DFT": [{"between": "form A and form B", "atoms_move_by_Å": [1.63, 1.45], "saddle_above_the_lowest_form_eV": 0.34}, {"between": "form A and form A", "length_Å": 1.44, "direction": "along c", "saddle_above_the_lowest_form_eV": 0.39}], "energy_above_the_lowest_form_eV": {"form A": 0.0, "form B": 0.16}, "neighbours_of_the_atom_that_moves_farthest": {"at_the_limiting_saddle": "3 Ni at 2.12 Å and 2 Zr at 2.32 Å", "nearest_other_atom_there": "Zr at 2.94 Å", "nearest_Ni_when_it_is_on_its_lattice_site": "8 at 2.45 to 2.82 Å"}, "size_correction_in_the_barrier_eV": 0.01, "by_the_learned_potential_alone": {"barrier_eV": 0.3, "energies_along_the_limiting_hop_without_size_correction_eV": [0.0, 0.03, 0.09, 0.17, 0.27, 0.29, 0.29], "limiting_hop_bows_by_Å": 0.3}}, "ground_state": {"method": "r²SCAN", "program": "dft", "energy_above_hull_meV_per_atom": 0, "magnetic_order": "none"}, "notes_on_the_results": {"notes": ["As the potential relaxes it, without DFT, the interstitial can rest in several forms. Form A is at (0.00, 0.00, 0.17), with 6 Ni at 2.11 to 2.39 Å, 3 more Ni at 2.80 Å and 3 Zr at 3.00 Å. Form B, which is 0.30 eV higher, is at (0.67, 0.33, 0.21), with 3 Ni at 2.13 Å and 2 Zr at 2.27 to 2.42 Å.", "As the potential relaxes it, form A has equivalent places 0.7 Å apart, which the search counts as one. No saddle was sought for the step between them, so if the path needs that step, the barrier may be higher.", "On the potential's interstitial and saddle, r²SCAN found forces of 0.13 eV/Å (rms). Relaxing them in r²SCAN moved atoms by up to 0.15 Å. That took 1 step for the interstitial and 5 steps for the saddle.", "Joining hops into one network in all three directions takes 0.39 eV, by a calculation that rests partly on structures which only the potential relaxed.", "In the supercell the potential has 0.37 eV for the saddle that limits its own easiest path, and on the same structures, with no atom moved, a second potential, PET-OMat, has 0.37 eV.", "The search follows a limited number of forms and hops, and can miss a lower path. Of 3 candidate hops, all were followed to a saddle, and 1 of those proved to be several hops in a row."]}, "run_times": {"this_property": ["The learned potential PET-MAD, relaxations and nudged elastic bands for an interstitial's hops, then single points of the smaller cell in PET-OMat (49 atoms, at least 3 paths, minima and saddles relaxed again with 289 atoms): 4.2 min on 16 vCPUs (Intel Xeon).", "The learned potential PET-MAD, finite-difference Hessian to precondition DFT's steps, 4 runs (49 atoms): 36 to 48 s each on 4 vCPUs (AMD EPYC), summing to 2.8 min.", "r²SCAN single point, 15 runs (49 atoms, 5×5×5 k-mesh): 51 s to 3.5 min each on 16 vCPUs (AMD EPYC), summing to 28 min.", "Together these used 8.6 vCPU-hours."]}}